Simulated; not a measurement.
{"formula": "Zr5In", "space_group": "P-62m", "property": "orbital make-up of the electronic states", "method": {"name": "r²SCAN, with Löwdin's projections of the states", "program": "our DFT code", "known_error": "In our tests on 61 crystals, our DFT code and VASP agreed within 0.05 eV on a centre and 1 point on a share nine times in ten, but another choice of orbitals often changes a share by 10 to 60% of itself, and typically moves a centre by 0.1 eV, or by 0.3 for an early metal's d and 0.7 for a metal's p."}, "notes": ["Our DFT code projects the states on free atoms' orbitals, made orthogonal by Löwdin's method, and our own script averages over energy, so counts and shares are approximate.", "A shell's centre is the mean energy of the middle 80% of its filled states, over all its element's atoms, and its marks are the means around their 10% and 90% points. Its count includes its share of the bonds, so a formally empty shell has one too.", "Energies are from the Fermi level, and states are counted down to −17 eV. A shell may have gaps between its marks, so its centre is a mean and needn't be a level. Weight in a distant band can pull a mark far out, and the centre too.", "Densities of states are of both spins, and are converged to about 5%, except beside narrow peaks and in dips. Those at the Fermi level are averaged over about 0.1 eV, so beside a steep edge they take in its tail.", "The rest of the states lies in shells that aren't named, such as most elements' outer s, or in no orbital, as between the atoms. Most metals' empty p shells aren't projected on, so their neighbours' counts and shares take in part of that weight.", "These states are calculated without spin–orbit coupling, which would split In 5p."], "caution": "The crystal's structure or ground state is in some doubt; see the notes after the results.", "values": {"filled_shells": {"Zr 4d": {"electrons_per_atom": 3.1, "centre_eV": -1.42, "lower_mark_eV": -3.0, "upper_mark_eV": -0.4}, "In 5s": {"electrons_per_atom": 1.1, "centre_eV": -6.2, "lower_mark_eV": -6.9, "upper_mark_eV": -3.5}, "In 5p": {"electrons_per_atom": 2.4, "centre_eV": -2.39, "lower_mark_eV": -3.9, "upper_mark_eV": -0.7}}, "states_at_the_fermi_level_per_eV_per_atom": 0.72, "mean_states_per_eV_per_atom_in_ranges_from_the_fermi_level": {"−1.5 to 0 eV": 1.16, "−0.3 to 0 eV": 0.57, "0 to 0.3 eV": 0.92, "0 to 1.5 eV": 1.22}, "shares_at_the_fermi_level_percent": {"Zr 4d": 87, "In 5p": 4, "the rest": 8}, "states_at_the_fermi_level_per_eV_per_atom_of_its_element": {"Zr 4d": 0.75, "In 5s": 0.021, "In 5p": 0.18}}, "structure": {"cell": {"a": 5.546, "c": 5.186}, "sites": [["Zr", "2c", "1/3", "2/3", 0], ["Zr", "3g", 0.3229, 0, 0.5], ["In", "1a", 0, 0, 0]], "relaxed_in": "r²SCAN", "starting_structure": "a calculated one from the Open Quantum Materials Database"}, "ground_state": {"method": "r²SCAN", "program": "our DFT code", "energy_above_hull_meV_per_atom": 64, "magnetic_order": "none"}, "notes_on_the_results": {"notes": ["Within 1.5 eV of the Fermi level the density of states, per eV and atom and averaged over about 0.1 eV, is highest (1.65) at −0.75 eV. It stays above half of that from −1.48 to −0.33 eV. Within 1.5 eV of the Fermi level it is lowest (0.45) at −0.25 eV.", "The remaining notes are on the crystal's structure and ground state.", "Another structure of this formula, one from Alexandria in space group Cmmm, lies 34 meV per atom below the crystal."]}, "run_times": {"this_property": ["Our DFT code, r²SCAN single point with density of states (6 atoms, 448 k-points, 2,548-point k-mesh for the density of states): 58 s on 4 vCPUs (Intel Xeon)."]}}